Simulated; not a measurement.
{"formula": "Ba4IrO6", "space_group": "R-3c", "property": "magnetic ordering temperature, exchange couplings and magnons", "method": {"name": "r²SCAN fit to collinear orders' energies, with a classical Monte Carlo", "program": "The DFT code and UppASD 6.0.2", "known_error": "On insulators in our tests, it came within a quarter of the measured ordering temperature for 8 of 17, and was mostly too high."}, "notes": ["The couplings are from the energies of collinear orders, with the relaxed crystal held. 10 runs were made, in cells of up to 44 atoms. The k-meshes have 24 to 54 points.", "The Curie–Weiss temperature is much rougher than an ordering temperature, and can have the wrong sign where couplings compete.", "With the same couplings, quantum spins S would have mean-field and Curie–Weiss temperatures (S + 1)/S times as large as these classical ones.", "The values leave out spin–orbit coupling.", "The remaining notes are on the crystal's structure and ground state.", "The ground state's band edges weren't searched for again with spin–orbit coupling, so its gap with that may be too wide. The ground state's two gaps alone don't show whether spin–orbit coupling has inverted the bands.", "The magnetic orders were compared without spin–orbit coupling, which is strong on Ir, and can change which is lowest.", "r²SCAN can choose the wrong magnetic order, or give one to a crystal that really has none."], "caution": "Some of these results are doubtful; see the notes after them.", "values": {"neel_temperature_K": null}, "structure": {"cell": {"a": 10.257, "c": 12.625}, "sites": [["Ba", "6a", 0, 0, 0.25], ["Ba", "18e", 0.3674, 0, 0.25], ["Ir", "6b", 0, 0, 0], ["O", "36f", 0.0219, 0.1764, 0.4065]], "relaxed_in": "r²SCAN", "starting_structure": "a calculated one from the Materials Project"}, "ground_state": {"method": "r²SCAN", "program": "dft", "energy_above_hull_meV_per_atom": 0, "magnetic_order": "antiferromagnetic"}, "notes_on_the_results": {"notes": ["The fit is too poor for any of the figures below to be given as a value. Such a misfit comes from couplings of more than two spins, from orbitals that are filled differently in different orders, or from longer couplings than could be fitted.", "They are fitted to E = −Σ J e·e over pairs of unit vectors, so a positive J favours parallel spins. There are 3 couplings, out to 7.3 Å, which take in those of longer bonds. Of the couplings, 2 are too small to tell from none, and taken as none. The fit misses the energies by 10 meV per spin, where those energies span 33 meV per spin. The spins are Ir 1.0 μB, by the orders' net moments.", "The chief couplings in meV, each with the first atom's number of such neighbours and how their spins lie: Ir–Ir +4.12 (6 at 6.28 Å, 33% opposed).", "All of one atom's couplings add up to: Ir +8.24 meV. In such a sum each counts as positive where it favours this order. In the model, parallel spins lie 8.2 meV per spin below this order, with the structure held.", "Cooled in UppASD, the model ends in another collinear order, 8.2 meV per spin below this order. That gain is 66.7% of the cooled state's energy. In that state the Ir–Ir pairs at 6.28 Å that are opposed in this order have a mean cosine of +1.00. The gain is under twice what the fit misses its own energies by, so it doesn't show which state is really lower.", "In a classical Monte Carlo (UppASD) the cooled state orders at 69 K, against 96 K in mean field. That state isn't the collinear order that was calculated. The Curie–Weiss temperature is +96 K.", "The remaining notes are on the crystal's structure and ground state.", "A distortion to a lower symmetry strains the crystal by up to 0.7% and shifts atoms by up to 0.04 Å, which is averaged out in the structure that is given.", "Without a U, the gap in r²SCAN of a compound with moments on an open d shell can be several times too narrow."]}, "run_times": {"this_property": ["r²SCAN single point, 9 runs (spin-polarised): from 19 s (22 atoms, 54 k-points) to 2.4 min (44 atoms, 24 k-points) on 16 vCPUs (AMD EPYC), summing to 9.2 min.", "r²SCAN single point (22 atoms, 54 k-points, spin-polarised): 99 s on 4 vCPUs (Intel Xeon).", "UppASD, classical Heisenberg Monte Carlo temperature scan with the model's ground state (4 spins and 12 couplings per cell, supercells of some thousands of spins): 32 s on 16 vCPUs (AMD EPYC).", "Together these used 2.7 vCPU-hours."]}}